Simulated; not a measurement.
{"formula": "PbNpBr6", "space_group": "C2/m", "property": "effective masses", "method": {"name": "r²SCAN+rVV10 without spin–orbit coupling or phonons, as the bare bands' conductivity masses, averaged over each edge's carriers at 300 K", "program": "The DFT code and BoltzTraP2 26.3.1", "known_error": "We have no test on magnets or on f bands, whose masses depend strongly on the functional."}, "notes": ["A carrier's mass is the harmonic mean over directions.", "The distance to the next band is the least at one k-point, among the states within 0.1 eV of the edge.", "A density-of-states mass is that of one band with both spins which would hold as many carriers.", "The moments are held in their order, which a real crystal may have lost at 300 K. Another order, even of nearly the same energy, can halve or double a heavy mass.", "Values are capped at 50 mₑ. A heavier mass is only rough, and the interpolation's noise can make it far too light.", "In reality an actinide's 5f bands are much changed by spin–orbit coupling and by correlation, which are left out, so the figures for any edge that is made of them are only a rough guide.", "Coordinates of k are in the reciprocal axes of the conventional cell.", "The remaining notes are on the crystal's structure and ground state.", "A partly filled 5f shell has several states in r²SCAN, and a calculation can end in one that is up to 0.1 eV per atom above the lowest, with another gap and another ranking of the magnetic orders.", "The ground state's moments on neptunium are the spins alone, without the orbital moments that spin–orbit coupling brings. The real moments on neptunium, and their order, may be quite different, or they may vanish.", "r²SCAN puts the filled 5f levels of neptunium too high and the empty ones too low, so the real gap may be much wider than r²SCAN's, as it was by 1.5 to 2 eV in our tests of three dioxides.", "With spin–orbit coupling a gap in r²SCAN+rVV10 is usually too narrow, so it needn't be nearer the real one than the gap without.", "r²SCAN+rVV10 can choose the wrong magnetic order, or give one to a crystal that really has none."], "caution": "Some of these results are doubtful; see the notes after them.", "values": {"electron_mass_mₑ": 1.8, "electron_masses_by_direction_mₑ": {"along [10−1]": 0.68, "along [101]": 5.0, "along b": "over 50"}, "electron_mass_within_layers_mₑ": 1.2, "electron_density_of_states_mass_mₑ": 3.2, "effective_density_of_conduction_states_at_300_K_per_cm3": 1.5e+20, "conduction_bottom_at": "near k = (0.46, 0, −0.54)", "distance_to_the_next_conduction_band_of_its_spin_eV": 0.12, "distance_to_the_conduction_bottom_of_the_other_spin_eV": 0.79, "hole_mass_mₑ": 1.6, "hole_masses_by_direction_mₑ": {"at 3° from [101]": 0.65, "along b": 4.4, "at 2° from [10−1]": 9.5}, "hole_mass_within_layers_mₑ": 1.2, "hole_density_of_states_mass_mₑ": 2.8, "effective_density_of_valence_states_at_300_K_per_cm3": 1.1e+20, "valence_top_at": "zone-boundary point k = (0, 0, 0.5)", "distance_to_the_next_valence_band_of_its_spin_eV": 0.07, "distance_to_the_valence_top_of_the_other_spin_eV": 0.37}, "structure": {"cell": {"a": 7.202, "b": 11.57, "c": 7.105, "beta": 106.58}, "sites": [["Pb", "2a", 0, 0, 0], ["Np", "2d", 0, 0.5, 0.5], ["Br", "4i", 0.243, 0, 0.7209], ["Br", "8j", 0.2197, 0.3322, 0.7424]], "relaxed_in": "r²SCAN+rVV10", "starting_structure": "a calculated one from the Alexandria database"}, "ground_state": {"method": "r²SCAN+rVV10", "program": "dft", "energy_above_hull_meV_per_atom": 6, "magnetic_order": "ferromagnetic", "kind_of_order_is_decided_in_this_method": false}, "notes_on_the_results": {"notes": ["Electrons, whose edge lies at a point near k = (0.46, 0, −0.54): 0.68 mₑ along [10−1], 4.98 along [101] and 62 along b, with a harmonic mean of 1.77. Within the layers the mass runs from 0.68 mₑ along [10−1] to 4.98 along [101], with a harmonic mean of 1.19. Their density-of-states mass, that of one band with both spins which would hold as many carriers as all their valleys do, is 3.24 mₑ. At the edge's own wavevector, the next band of its spin lies 0.23 eV higher. Among the states within 0.1 eV of the edge, that vertical distance falls to about 0.12 eV. The other spin's edge lies about 0.79 eV higher.", "HSE06 puts the valence top at zone-boundary point k = (0.5, 0.5, 0), so the holes' masses may differ from these.", "The gap of these bands, 1.27 eV, is well under HSE06's, 2.32, so their edges may be other states than the real ones, or have other shapes.", "The remaining notes are on the crystal's structure and ground state.", "The magnetic order is undecided, since the orders that were compared may have ended in different structures or states."]}, "run_times": {"this_property": ["r²SCAN+rVV10 single point with band energies, 6 runs (8 atoms, 160 k-points, spin-polarised): from 67 s (bands at 60 k-points) to 1.9 min (bands at 267 k-points) on 16 vCPUs (Intel Xeon), summing to 8.8 min.", "BoltzTraP2, band interpolation and Boltzmann transport (8 atoms, 8 bands, 570 irreducible k-points): 8 s on 4 vCPUs (AMD EPYC).", "Together these used 2.4 vCPU-hours."]}}